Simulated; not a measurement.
{"material": "amorphous SiO₂/largely crystalline HfO₂ with an oxide layer of 75% Ta and 25% Ba", "family": "dipole layers between amorphous silica and largely crystalline hafnia", "design": {"dopant": "Ta", "codopant": "Ba", "share": 25}, "added_cations_1e14_per_cm2": {"Ba": 1.81, "Ta": 5.44}, "method": "Learned potentials made this structure. NEP89 quenched the two films, and PET-MAD relaxed them, and then, with every mass set to 25 u, melted the middle of the stack at 5000 K, held it at 3200 K for 4.5 ps, cooled it to 1400 K in 9 ps and then to 100 K, and relaxed it. r²SCAN at 500 eV (PAW, Γ point, dipole correction) then relaxed it for up to 12 steps, towards 0.12 eV/Å. Atoms tagged 0 stayed where the potentials put them, and those tagged 2 moved as one body. The undoped stacks' and crystalline oxides' values were calculated beforehand in the DFT code, with the same PAW files. A threshold shift is the vacuum step of a blank, which is the same stack with a layer of HfO₂, less this stack's.", "check_against_measurements": "This method missed its check: for six elements, differences between mean shifts were 0.32 V off, where 0.25 was allowed and predicting no change gives 0.44. That supports a large change's direction, and not its size. The other quantities are unchecked. No measured shift was compared for Ba.", "limits": "There is no silicon channel, gate metal or fixed charge, and the layer was put at the interface by hand. The potentials have no explicit long-range electrostatics. PET-MAD's energies favour large dipoles more than r²SCAN's do, so it probably exaggerates differences between layers. The slab's free faces can set its gap. The melt's height is fixed by an assumed volume for each oxide, which the added thickness mostly repeats.", "note": "This is one small glass. Its step scatters from glass to glass by 0.6 to 1.2 V, depending on the layer, so only the mean of many is a prediction. A state's shares are as the DFT code divides it among the atoms, and another division would give other shares.", "zero_of_the_shifts": "The blank only adds HfO₂ to HfO₂, which should shift nothing, yet its vacuum step lies 0.26 ± 0.05 V from that of the stack with no layer, for an unknown cause. So the zero of these shifts is unsure by about that much, and those from the blank were mostly more negative than the measured ones.", "threshold_shift_of_all_cells_V": {"mean": -0.51, "standard_error": 0.082, "cells": 127, "mean_from_the_stack_with_no_layer": -0.246}, "r2SCAN": {"vacuum_step_hafnia_less_silica_eV": -1.966, "slab_gap_eV": 3.741, "highest_filled_state_shares": {"O": 0.95, "Si": 0.02, "Hf": 0.03, "Ta": 0.0, "Ba": 0.0}, "lowest_empty_state_shares": {"O": 0.34, "Si": 0.0, "Hf": 0.1, "Ta": 0.56, "Ba": 0.0}, "threshold_shift_V": 0.99, "largest_force_left_eV_per_angstrom": 0.175, "dopants": {"Ba": {"effective_coordination_number": 6.36, "oxygen_bond_angstrom": 2.719, "share_of_its_oxygens_on_Si": 0.08, "share_of_its_oxygens_on_Hf": 0.58}, "Ta": {"effective_coordination_number": 4.76, "oxygen_bond_angstrom": 1.932, "share_of_its_oxygens_on_Si": 0.15, "share_of_its_oxygens_on_Hf": 0.7}}, "Si_O_Si_bridges": 44, "oxygens_on_one_Si": 9, "O_O_bonds": 0}, "structure_from_the_learned_potentials": {"cell_angstrom": [10.5, 10.5, 30.0], "elements": "O O O O O O Si O Si Si Si O O O O O Si Si Si O O O O O O Si Si Si O O O Si O O O O Si O O O O Si O O O O Si Si O O Si Si O O Si O O O O O Si Si Si Si O O O Si O O O Si O O Hf O O Hf O Hf O O O Hf O Hf O O O O Hf O Hf Hf Hf Hf O O O O O O Hf O O O Hf O Hf O O O O Hf O O Hf Hf O O O Hf O O Hf O Hf O O O Hf Hf O O O Hf Hf O O O O Hf O O O O O Ta O O O O O O O Ta Ta O O Ba Ba O Ta O Ta O O O Ta", "tags": "1011100110110100010100100110001000010111100100001000111100111110010101012111221222212211122121112112112221111211222212122112211221112212211122211111111111111111111111111", "positions_angstrom": [[7.907, 2.314, 10.27], [5.072, 6.774, 6.567], [6.501, 5.164, 9.241], [4.348, 3.629, 10.364], [7.316, 5.577, 11.594], [7.881, 7.636, 6.23], [1.552, 8.604, 6.573], [6.274, 8.844, 10.966], [4.85, 5.038, 9.605], [4.148, 9.952, 6.405], [8.749, 10.279, 13.367], [1.542, 8.244, 11.778], [2.979, 3.093, 6.475], [3.541, 2.097, 12.756], [3.766, 5.393, 8.297], [9.77, 1.144, 8.662], [4.413, 2.364, 6.706], [6.265, 8.79, 12.578], [8.202, 1.289, 9.066], [4.768, 6.052, 10.903], [1.189, 4.68, 8.056], [5.832, 3.13, 6.398], [1.517, 0.374, 11.953], [2.469, 7.542, 7.437], [9.342, 5.638, 5.509], [1.186, 6.717, 11.529], [4.331, 2.258, 11.29], [9.357, 4.074, 5.956], [6.7, 7.83, 8.422], [0.802, 9.751, 7.436], [1.266, 6.408, 9.937], [0.252, 5.694, 8.917], [4.373, 0.968, 5.858], [9.897, 6.681, 7.917], [2.63, 5.498, 5.974], [8.28, 7.406, 10.116], [3.447, 0.871, 8.859], [8.267, 0.294, 14.942], [0.441, 9.762, 9.952], [5.547, 4.71, 13.216], [1.996, 5.699, 12.557], [7.42, 2.819, 6.678], [1.883, 1.278, 8.676], [2.47, 4.596, 16.718], [0.444, 3.66, 5.868], [4.423, 2.023, 8.294], [1.805, 4.212, 6.6], [0.62, 0.262, 8.676], [7.603, 8.974, 13.431], [3.784, 10.035, 7.998], [9.432, 7.019, 6.377], [6.34, 7.835, 6.844], [5.122, 9.845, 13.164], [9.363, 5.087, 9.692], [7.308, 8.657, 9.709], [9.847, 9.371, 12.48], [8.34, 2.939, 5.27], [7.462, 1.465, 7.611], [5.727, 7.291, 13.022], [3.816, 0.96, 10.43], [5.817, 5.9, 12.152], [7.914, 5.779, 10.078], [0.549, 4.895, 12.835], [3.541, 6.37, 7.022], [8.438, 3.956, 7.354], [7.798, 10.176, 9.388], [2.795, 9.296, 5.7], [7.434, 2.077, 11.848], [5.598, 9.187, 6.28], [7.961, 0.617, 12.199], [0.24, 7.899, 5.833], [0.657, 9.596, 11.557], [7.783, 3.138, 22.712], [6.381, 3.652, 18.912], [1.501, 2.897, 17.069], [6.237, 6.409, 18.912], [7.783, 10.139, 22.713], [3.944, 1.384, 23.209], [1.107, 9.168, 17.639], [1.279, 6.633, 24.304], [7.827, 1.386, 24.669], [10.311, 6.635, 22.91], [10.31, 3.135, 22.912], [7.491, 3.127, 20.577], [2.574, 4.884, 24.68], [1.28, 3.133, 24.305], [1.14, 4.868, 20.626], [5.871, 4.848, 15.872], [9.002, 1.403, 21.068], [7.826, 4.885, 24.667], [6.534, 3.132, 24.299], [3.707, 8.282, 21.095], [9.197, 4.884, 23.197], [2.579, 3.195, 20.531], [7.471, 6.798, 20.546], [7.622, 10.121, 20.641], [0.133, 1.383, 24.725], [10.117, 1.638, 17.224], [9.047, 8.425, 21.04], [5.387, 1.382, 24.73], [3.812, 3.484, 19.02], [1.001, 6.654, 18.91], [1.28, 10.132, 24.305], [0.132, 4.884, 24.726], [2.533, 6.637, 22.723], [3.729, 4.935, 21.083], [10.009, 1.366, 19.228], [3.271, 7.996, 16.466], [9.37, 1.888, 15.355], [10.309, 10.133, 22.914], [8.89, 10.077, 19.001], [3.382, 1.363, 20.998], [5.058, 10.133, 22.917], [6.533, 6.632, 24.298], [2.574, 1.387, 24.682], [5.386, 8.382, 24.73], [2.193, 6.463, 17.22], [9.197, 1.384, 23.197], [0.842, 0.035, 19.88], [2.532, 3.138, 22.722], [7.784, 6.637, 22.712], [10.36, 8.544, 19.357], [9.082, 6.678, 19.167], [2.574, 8.386, 24.679], [3.946, 8.383, 23.208], [0.514, 6.736, 16.165], [2.459, 6.66, 20.57], [5.386, 4.883, 24.73], [7.826, 8.385, 24.667], [9.076, 3.28, 19.318], [2.648, 9.96, 20.6], [1.447, 1.759, 13.295], [0.132, 8.382, 24.727], [5.058, 3.133, 22.917], [2.658, 1.284, 17.105], [6.534, 10.132, 24.299], [9.197, 8.383, 23.197], [10.24, 6.066, 11.997], [6.583, 1.311, 20.231], [6.513, 8.533, 20.552], [5.058, 6.632, 22.916], [3.944, 4.883, 23.209], [2.532, 10.139, 22.723], [10.315, 4.911, 14.266], [6.332, 4.967, 21.016], [1.262, 8.316, 20.744], [0.758, 3.383, 12.378], [5.134, 4.993, 19.477], [3.545, 9.853, 18.707], [5.828, 1.977, 11.78], [8.242, 6.518, 15.91], [8.269, 3.588, 15.566], [8.915, 4.986, 21.04], [4.667, 10.255, 15.968], [1.158, 2.674, 19.186], [4.406, 0.627, 14.317], [2.747, 9.813, 17.036], [10.329, 4.536, 17.556], [5.463, 2.166, 14.93], [5.264, 1.617, 17.917], [5.956, 7.463, 15.918], [3.56, 6.249, 18.886], [9.67, 5.473, 15.921], [10.078, 1.02, 13.657], [6.487, 3.745, 14.591], [2.594, 0.402, 14.589], [7.777, 3.07, 13.07], [0.861, 2.597, 15.202], [10.099, 5.023, 19.468]]}, "structure_after_r2SCAN": {"cell_angstrom": [10.5, 10.5, 30.0], "elements": "O O O O O O Si O Si Si Si O O O O O Si Si Si O O O O O O Si Si Si O O O Si O O O O Si O O O O Si O O O O Si Si O O Si Si O O Si O O O O O Si Si Si Si O O O Si O O O Si O O Hf O O Hf O Hf O O O Hf O Hf O O O O Hf O Hf Hf Hf Hf O O O O O O Hf O O O Hf O Hf O O O O Hf O O Hf Hf O O O Hf O O Hf O Hf O O O Hf Hf O O O Hf Hf O O O O Hf O O O O O Ta O O O O O O O Ta Ta O O Ba Ba O Ta O Ta O O O Ta", "tags": "1011100110110100010100100110001000010111100100001000111100111110010101012111221222212211122121112112112221111211222212122112211221112212211122211111111111111111111111111", "positions_angstrom": [[7.895, 2.332, 10.262], [5.072, 6.774, 6.567], [6.534, 5.207, 9.207], [4.423, 3.678, 10.31], [7.332, 5.646, 11.561], [7.881, 7.636, 6.23], [1.552, 8.604, 6.573], [6.316, 8.845, 10.924], [4.887, 5.093, 9.562], [4.148, 9.952, 6.405], [8.806, 10.326, 13.249], [1.631, 8.246, 11.751], [2.979, 3.093, 6.475], [3.544, 2.225, 12.649], [3.766, 5.393, 8.297], [9.77, 1.144, 8.662], [4.413, 2.364, 6.706], [6.33, 8.863, 12.531], [8.202, 1.289, 9.066], [4.782, 6.124, 10.844], [1.189, 4.68, 8.056], [5.832, 3.13, 6.398], [1.666, 0.33, 11.828], [2.469, 7.542, 7.437], [9.342, 5.638, 5.509], [1.223, 6.739, 11.5], [4.392, 2.323, 11.216], [9.357, 4.074, 5.956], [6.7, 7.83, 8.422], [0.802, 9.751, 7.436], [1.289, 6.413, 9.913], [0.252, 5.694, 8.917], [4.373, 0.968, 5.858], [9.897, 6.681, 7.917], [2.63, 5.498, 5.974], [8.337, 7.432, 10.068], [3.447, 0.871, 8.859], [8.456, 0.476, 14.776], [0.428, 9.74, 9.931], [5.548, 4.824, 13.148], [1.958, 5.676, 12.536], [7.42, 2.819, 6.678], [1.883, 1.278, 8.676], [2.324, 4.937, 16.204], [0.444, 3.66, 5.868], [4.423, 2.023, 8.294], [1.805, 4.212, 6.6], [0.62, 0.262, 8.676], [7.656, 9.028, 13.408], [3.784, 10.035, 7.998], [9.432, 7.019, 6.377], [6.34, 7.835, 6.844], [5.201, 9.959, 13.055], [9.376, 5.083, 9.694], [7.344, 8.666, 9.674], [9.945, 9.381, 12.483], [8.34, 2.939, 5.27], [7.462, 1.465, 7.611], [5.737, 7.386, 12.974], [3.895, 0.99, 10.411], [5.834, 6.013, 12.09], [7.938, 5.814, 10.043], [0.485, 4.879, 12.651], [3.541, 6.37, 7.022], [8.438, 3.956, 7.354], [7.814, 10.181, 9.356], [2.795, 9.296, 5.7], [7.462, 2.057, 11.843], [5.598, 9.187, 6.28], [7.901, 0.54, 12.068], [0.24, 7.899, 5.833], [0.733, 9.583, 11.518], [7.72, 3.582, 22.217], [6.3, 3.992, 18.468], [1.458, 3.201, 16.632], [6.189, 6.803, 18.387], [7.72, 10.583, 22.217], [3.882, 1.828, 22.714], [0.921, 9.568, 17.067], [1.216, 7.078, 23.809], [7.764, 1.83, 24.174], [10.248, 7.08, 22.415], [10.247, 3.579, 22.417], [7.429, 3.555, 20.108], [2.511, 5.328, 24.185], [1.216, 3.578, 23.81], [1.099, 5.318, 20.128], [5.547, 4.988, 15.902], [8.95, 1.838, 20.582], [7.763, 5.33, 24.172], [6.471, 3.577, 23.804], [3.647, 8.714, 20.6], [9.134, 5.329, 22.702], [2.52, 3.626, 20.042], [7.401, 7.23, 20.046], [7.577, 10.548, 20.157], [0.07, 1.828, 24.23], [10.029, 2.144, 16.757], [8.978, 8.861, 20.555], [5.324, 1.827, 24.235], [3.717, 3.904, 18.52], [0.912, 7.095, 18.398], [1.217, 10.577, 23.81], [0.07, 5.329, 24.231], [2.47, 7.081, 22.228], [3.698, 5.38, 20.569], [9.926, 1.804, 18.725], [3.079, 8.314, 15.941], [9.311, 2.278, 14.789], [10.246, 10.578, 22.418], [8.803, 10.521, 18.502], [3.32, 1.79, 20.481], [4.994, 10.578, 22.422], [6.47, 7.077, 23.803], [2.511, 1.831, 24.186], [5.323, 8.827, 24.235], [1.993, 6.787, 16.666], [9.134, 1.828, 22.702], [0.749, 0.433, 19.355], [2.469, 3.582, 22.226], [7.721, 7.082, 22.217], [10.297, 9.001, 18.849], [8.989, 7.118, 18.661], [2.511, 8.83, 24.184], [3.883, 8.828, 22.712], [0.336, 7.021, 15.509], [2.436, 7.105, 20.032], [5.324, 5.328, 24.235], [7.763, 8.829, 24.171], [9.021, 3.736, 18.879], [2.564, 10.38, 20.08], [1.447, 1.859, 12.986], [0.069, 8.827, 24.232], [4.995, 3.578, 22.422], [2.638, 1.652, 16.722], [6.471, 10.577, 23.804], [9.134, 8.828, 22.701], [10.236, 6.165, 11.943], [6.502, 1.734, 19.885], [6.457, 8.971, 19.968], [4.995, 7.077, 22.42], [3.882, 5.328, 22.713], [2.469, 10.584, 22.228], [10.095, 4.697, 14.006], [6.268, 5.406, 20.504], [1.203, 8.73, 20.231], [0.729, 3.44, 12.001], [5.074, 5.372, 18.942], [3.364, 10.149, 18.21], [5.847, 2.058, 11.839], [7.973, 6.645, 15.355], [8.104, 3.891, 15.502], [8.851, 5.46, 20.573], [4.706, 10.461, 15.751], [1.092, 3.065, 18.749], [4.449, 0.802, 14.104], [2.586, 10.138, 16.469], [10.26, 4.988, 17.128], [5.424, 2.337, 14.838], [5.103, 1.856, 17.662], [5.801, 7.799, 15.873], [3.48, 6.631, 18.323], [9.494, 5.735, 15.486], [10.058, 1.203, 13.22], [6.352, 3.997, 14.659], [2.608, 0.448, 14.436], [7.862, 2.954, 13.144], [0.924, 2.716, 14.776], [10.038, 5.485, 19.014]]}, "run_times": ["melt and quench of 2 cells with the learned potential PET-MAD, 64 runs (169 atoms): 2,035 to 5,130 s each on 4 vCPUs (AMD EPYC, Intel Xeon).", "r²SCAN relaxation, 128 runs (169 atoms): 124 to 1,449 s each on 16 vCPUs (AMD EPYC, Intel Xeon).", "HSE06 single point, 4 runs (169 atoms): 440 to 736 s each on 16 vCPUs (AMD EPYC, Intel Xeon)."]}